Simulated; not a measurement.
{"formula": "Ca2MgCrN4", "space_group": "Pmn2_1", "property": "second-order optical susceptibility", "method": {"name": "r²SCAN perturbation theory to third order, for the electrons at low frequency with the ions held", "program": "The DFT code, with our own scripts for the figures over directions", "known_error": "In our tests on 17 crystals with gaps over 1.5 eV in r²SCAN, a main entry was typically 15% from the one measured with infrared light and at worst 3 times it, in NaNO₂, and small entries were far rougher."}, "notes": ["The response has local fields but no excitons, and keeps r²SCAN's own gap, which is about 1.8 eV on its k-mesh, though a mesh can miss the band edges.", "d is half of χ⁽²⁾, in Voigt's notation with x, y and z along a, b and c. Symmetry, and Kleinman's at low frequency, gives the entries that aren't listed, and all change sign in the inverted crystal.", "A powder's d is Kurtz and Perry's root mean square over orientations, which ignores phase matching. The largest d is a size, without its sign.", "The remaining notes are on the crystal's structure and ground state.", "The gap in r²SCAN is typically 20 to 30% too narrow, by our tests."], "caution": "The crystal's structure or ground state is in some doubt; see the notes after the results.", "structure": {"cell": {"a": 6.875, "b": 6.209, "c": 5.384}, "sites": [["Ca", "4b", 0.2487, 0.1888, 0], ["Mg", "2a", 0, 0.3427, 0.4864], ["Cr", "2a", 0, 0.6689, 0.9769], ["N", "2a", 0, 0.4212, 0.1163], ["N", "2a", 0, 0.6287, 0.6652], ["N", "4b", 0.2193, 0.8111, 0.0455]], "relaxed_in": "r²SCAN", "starting_structure": "a calculated one from the Alexandria database"}, "values": {"powder_d_pm_per_V": 4.82, "largest_d_with_pump_and_harmonic_polarised_alike_pm_per_V": 10.3, "light_polarised_for_that_d": "along c", "d_pm_per_V": {"d33": -10.3, "d32": 3.97, "d31": 3.52}, "refractive_indices_for_light_polarised": {"along a": 2.409, "along b": 2.277, "along c": 2.306}, "miller_ratio_pm_per_V": 0.055}, "ground_state": {"method": "r²SCAN", "program": "dft", "energy_above_hull_meV_per_atom": 106, "magnetic_order": "none"}, "notes_on_the_results": {"notes": ["Miller's ratio is the powder's d over the cube of the mean linear susceptibility. The run bounds its own numerical error at 0.07 pm/V in an entry of d.", "The remaining notes are on the crystal's structure and ground state.", "In a separate calculation of its elastic constants at 0 K, a strain lowered the structure's energy, so it came out mechanically unstable. These values are for it undistorted."]}, "run_times": {"this_property": ["r²SCAN DFPT Raman tensors and χ⁽²⁾ with their ground state (16 atoms, 80 k-points, further k-points of its own for the field's response): 68 s on 16 vCPUs (Intel Xeon)."]}}